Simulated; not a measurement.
{"formula": "Ti3AuO", "space_group": "Cmcm", "property": "orbital make-up of the electronic states", "method": {"name": "r²SCAN, with Löwdin's projections of the states", "program": "our DFT code", "known_error": "In our tests on 61 crystals, our DFT code and VASP agreed within 0.05 eV on a centre and 1 point on a share nine times in ten, but another choice of orbitals often changes a share by 10 to 60% of itself, and typically moves a centre by 0.1 eV, or by 0.3 for an early metal's d and 0.7 for a metal's p."}, "notes": ["Our DFT code projects the states on free atoms' orbitals, made orthogonal by Löwdin's method, and our own script averages over energy, so counts and shares are approximate.", "A shell's centre is the mean energy of the middle 80% of its filled states, over all its element's atoms, and its marks are the means around their 10% and 90% points. Its count includes its share of the bonds, so a formally empty shell has one too.", "What a shell has below the lowest energy that is counted, as in the 2s bands of N, O and F, is left out, so its count can be short.", "Energies are from the Fermi level, and states are counted down to −12 eV. A shell may have gaps between its marks, so its centre is a mean and needn't be a level. Weight in a distant band can pull a mark far out, and the centre too.", "Densities of states are of both spins, and are converged to about 5%, except beside narrow peaks and in dips. Those at the Fermi level are averaged over about 0.1 eV, so beside a steep edge they take in its tail.", "The rest of the states lies in shells that aren't named, such as most elements' outer s, or in no orbital, as between the atoms. Most metals' empty p shells aren't projected on, so their neighbours' counts and shares take in part of that weight.", "These states are calculated without spin–orbit coupling, which would split Au 5d."], "structure": {"cell": {"a": 3.127, "b": 10.729, "c": 8.395}, "sites": [["Ti", "4c", 0, 0.0363, 0.25], ["Ti", "8f", 0, 0.3768, 0.0431], ["Au", "4c", 0, 0.7487, 0.25], ["O", "4a", 0, 0, 0]], "relaxed_in": "r²SCAN", "starting_structure": "a calculated one from the Open Quantum Materials Database"}, "values": {"filled_shells": {"Ti 3d": {"electrons_per_atom": 2.9, "centre_eV": -1.96, "lower_mark_eV": -6.9, "upper_mark_eV": -0.3}, "Au 5d": {"electrons_per_atom": 9.5, "centre_eV": -5.6, "lower_mark_eV": -6.1, "upper_mark_eV": -4.4}, "O 2p": {"electrons_per_atom": 4.9, "centre_eV": -7.85, "lower_mark_eV": -8.4, "upper_mark_eV": -6.5}}, "states_at_the_fermi_level_per_eV_per_atom": 0.64, "mean_states_per_eV_per_atom_in_ranges_from_the_fermi_level": {"−1.5 to 0 eV": 0.77, "−0.3 to 0 eV": 0.63, "0 to 0.3 eV": 0.84, "0 to 1.5 eV": 1.01}, "shares_at_the_fermi_level_percent": {"Ti 3d": 86, "Au 5d": 4, "O 2p": 1, "the rest": 9}, "states_at_the_fermi_level_per_eV_per_atom_of_its_element": {"Ti 3d": 0.92, "Au 5d": 0.14, "O 2p": 0.02}}, "ground_state": {"method": "r²SCAN", "program": "our DFT code", "energy_above_hull_meV_per_atom": 40, "magnetic_order": "none"}, "notes_on_the_results": {"notes": ["Within 1.5 eV of the Fermi level the density of states, per eV and atom and averaged over about 0.1 eV, is highest (1.38) at +1.40 eV. Within 1.5 eV of the Fermi level it is lowest (0.58) at −0.10 eV.", "The remaining notes are on the crystal's structure and ground state.", "The crystal lies 40 meV per atom above another structure of this formula, one from OQMD in space group Pm-3m."]}, "run_times": {"this_property": ["Our DFT code, r²SCAN single point with density of states (10 atoms, 720 k-points, 3,872-point k-mesh for the density of states): 28 s on 16 vCPUs (AMD EPYC)."]}}